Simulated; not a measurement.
{"formula": "Ba2CuO2Cl", "space_group": "R-3m", "property": "pair of antisites", "of": {"defect": "Ba and Cu on each other's sites", "ends_as": "another defect, in which an exchanged atom lies far from the site that it was given", "charge": 0}, "method": {"name": "r²SCAN supercell, relaxed in a fixed cell", "program": "dft", "known_error": "It wasn't checked against measurement; in our tests larger cells changed it by up to 0.52 eV, and may change it by more where the two atoms aren't neighbours or leave their sites."}, "notes": ["Two nearby atoms of unlike elements, from among Ba and Cu, were exchanged in a supercell of 60 atoms that repeats every 11.3 Å, and all atoms were relaxed in the fixed cell.", "Only the neutral defect was calculated, though in a crystal with a gap a charged one may cost less.", "The remaining notes are on the crystal's structure and ground state.", "r²SCAN puts Cu's and Ag's filled d levels too high, so such a compound's gap is typically 0.8 to 1.5 eV too narrow, and can close."], "structure": {"cell": {"a": 4.282, "c": 28.382}, "sites": [["Ba", "6c", 0, 0, 0.2456], ["Cu", "3a", 0, 0, 0], ["O", "6c", 0, 0, 0.063], ["Cl", "3b", 0, 0, 0.5]], "relaxed_in": "r²SCAN", "starting_structure": "a measured one from the Crystallography Open Database"}, "values": {"energy_to_exchange_two_nearby_atoms_eV": 2.23}, "ground_state": {"method": "r²SCAN", "program": "dft", "energy_above_hull_meV_per_atom": 0, "magnetic_order": "none"}, "notes_on_the_results": {"notes": ["The pair is Ba–Cu (3.51 Å), whose exchange takes 2.23 eV.", "The exchanged Cu ends 1.6 Å and the exchanged Ba ends 1.2 Å from the site that it was given, so the energy is that of what the swap turns into, and not of a plain pair of antisites. The distances that shorten by 0.4 Å or more, to under 3.6 Å, are 1 Ba–Cu from 3.51 to 3.04 Å, 2 Cu–O from 2.57 to 1.84 Å, 4 Ba–Cu from 4.28 to 3.35 Å, 2 Cu–Cu from 3.51 to 2.69 Å and 2 Ba–O from 4.64 to 3.48 Å. In all, 1 Cu, 1 Ba and 1 O move by 0.8 to 1.6 Å.", "The crystal's gap in r²SCAN is 2.59 eV, and the swap leaves no level deep in it, and no free electrons or holes. Its empty levels lie down to about 0.2 eV under the conduction band.", "One Cl lies 6.8 Å away, about as far as the supercell reaches, yet its bond to one O, which is 4.6 Å from the defect, goes from 3.84 to 3.65 Å. So the distortion may be that of the defect and its copies together, and a lone one's may differ. A learned potential (PET-OMat) gave DFT its first guess. It also pushed the atoms around this pair to look for other minima, and the lowest that it reached in that way led DFT to a higher form. Also relaxed: the same pair from a pushed guess, 0.48 eV higher."]}, "run_times": {"this_property": ["The learned potential PET-OMat, relaxations of a supercell with an antisite pair (60 atoms, 1 defect position): 61 s on 16 vCPUs (AMD EPYC).", "r²SCAN relaxation in a fixed cell, 3 runs (60 atoms, 8 k-points): from 37 s to 69 s (both of those: 5 steps) on 16 vCPUs, summing to 2.5 min.", "r²SCAN single point, 5 runs (60 atoms): from 45 s (8 k-points, spin-polarised) to 48 s (18 k-points) on 16 vCPUs (AMD EPYC), summing to 3.9 min.", "r²SCAN single point, 2 runs (6 atoms): 8 s (80 k-points) and 17 s (180 k-points) on 4 vCPUs (AMD EPYC).", "Together these used 2.0 vCPU-hours.", "Its runs, timed or not, include those on the perfect crystal."]}}